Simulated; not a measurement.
{"formula": "Co8Ir", "space_group": "I4/mmm", "property": "Mössbauer parameters", "of": {"nucleus": "193Ir"}, "method": {"name": "r²SCAN", "program": "dft", "known_error": "These runs use the DFT code's usual PAW data, as the ground state did."}, "notes": ["The hyperfine field rests on the calculated magnetic order, leaves out its orbital and dipolar parts, which can be as large, and isn't given as a value. It has hardly been tested at this nucleus, and may be several times off.", "Spin–orbit coupling is left out, which can move the gradients at and beside Ir. In our tests it moved some heavy elements' by next to nothing, and Bi's in Bi₂Se₃ by over half.", "The gradients are those of the magnetic state, whose order, uneven filling of the orbitals or slight distortion can give a site a gradient or an asymmetry that the structure's symmetry forbids.", "The remaining notes are on the crystal's structure and ground state.", "The magnetic orders were compared without spin–orbit coupling, which is strong on Ir, and can change which is lowest.", "r²SCAN can give a metal moments that are too large, or that the real one lacks, and can choose the wrong order."], "structure": {"cell": {"a": 7.567, "c": 3.575}, "sites": [["Co", "8h", 0.3299, 0.3299, 0], ["Co", "8i", 0.3372, 0, 0], ["Ir", "2a", 0, 0, 0]], "relaxed_in": "r²SCAN", "starting_structure": "a calculated one from the Alexandria database"}, "values": {"sites": {"Ir": {"isomer_shift_mm_per_s": 0.9, "quadrupole_splitting_mm_per_s": 0.33, "Vzz_1e21_V_per_m2": 2.17, "asymmetry": 0, "Vzz_axis": "along c", "contact_hyperfine_field_T": null}}}, "ground_state": {"method": "r²SCAN", "program": "dft", "energy_above_hull_meV_per_atom": null, "magnetic_order": "ferromagnetic"}, "notes_on_the_results": {"notes": ["The parameters are for atoms at rest. Velocities are for the γ ray of 73 keV. The splitting has the sign of eQVzz, for the ground level's tabulated quadrupole moment Q of +751 mb (Stone, IAEA, INDC(NDS)-0833, 2021).", "At Ir the calculation gives a contact hyperfine field of −75.3 T, counted as positive along the crystal's net spin moment.", "By Löwdin's projections in the DFT code, Ir's d orbitals hold 8.16 electrons, and dxy + dx²−y² − (dxz + dyz)/2 − dz² is −0.02, with z along the axis of Vzz. These counts move charge from anions to cations, so they compare only between sites with like neighbours, and to about 0.03 electron. A positive imbalance makes Vzz more positive, but uneven p orbitals, which aren't counted, often outweigh it.", "The isomer shift is against Ir metal, from the density at the nucleus by a straight line that is fitted to the measured shifts of 7 sites. So few sites make the known error itself unsure, and five of them are complex ions, which we calculated in salts of our own choice.", "The remaining notes are on the crystal's structure and ground state.", "We don't give the energy above the hull, which is in doubt."]}, "run_times": {"this_property": ["r²SCAN single point with electric field gradients (9 atoms, 3,993 k-points, spin-polarised): 56 s on 16 vCPUs (Intel Xeon).", "r²SCAN single point with electric field gradients on a coarser k-mesh as a check (9 atoms, 2,187 k-points, spin-polarised): 1.7 min on 4 vCPUs (Intel Xeon).", "r²SCAN single point (9 atoms, 1,029 k-points, spin-polarised): 1.8 min on 4 vCPUs (AMD EPYC).", "Together these used 29 vCPU-minutes."]}}